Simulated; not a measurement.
{"formula": "Nd3WO6(BO3)", "space_group": "P6_3", "property": "electronic permittivity and Born charges", "method": {"name": "HSE06 perturbation theory, with the ions held, on the structure from r²SCAN", "program": "our DFT code", "known_error": "In our tests of HSE06 on 19 crystals without moments, the electronic permittivity was typically 2% from the measured one, and at worst 35% too low, but no tested crystal had 4f in the core."}, "notes": ["The indices and the reflectance, at normal incidence, hold well below the gap and above the vibrations, and the polarisability is by Clausius and Mossotti's relation. A single permittivity is a mean over directions, and the single index and the reflectance follow from the mean electronic permittivity. The principal indices are listed lowest first, and the birefringence is their spread.", "Tensors have x along a and y in the plane of a and b, and a Born tensor is that of the atom at its site's listed position, with a row for each direction of the field. An element's sites are numbered in the structure's order.", "The structure's stability wasn't tested in HSE06.", "The values leave out spin–orbit coupling.", "The remaining notes are on the crystal's structure and ground state.", "Nd is calculated as trivalent, with its 4f electrons held in the core, so their moment and levels are left out. Its PAW file is pslibrary's, regenerated with an added f projector that was set by agreement with VASP.", "The gap in r²SCAN is usually too narrow, but the 4f levels that are left out, above all Pr's and Tb's, can really lie inside a wide gap, and make the real one narrower still.", "The ground state's values with spin–orbit coupling are our DFT code's without it, plus the changes that VASP finds in r²SCAN, since our DFT code can't add it with our PAW files that hold 4f electrons in the core."], "values": {"electronic_permittivity": 3.93, "refractive_index": 1.98, "principal_refractive_indices": [1.975, 1.975, 1.993], "birefringence": 0.017, "reflectance_below_the_gap": 0.108, "electronic_polarisability_Å3_per_formula_unit": 21.4, "electronic_permittivity_tensor": [[3.9, 0, 0], [0, 3.9, 0], [0, 0, 3.97]], "born_charges_e": [{"site": "Nd", "mean": 4.07, "tensor": [[4.01, 0.38, -0.05], [0.41, 4.14, -0.03], [-0.17, 0.36, 4.07]]}, {"site": "W", "mean": 6.36, "tensor": [[5.85, 0.11, 0], [-0.11, 5.85, 0], [0, 0, 7.38]]}, {"site": "B", "mean": 2.17, "tensor": [[2.83, -0.07, 0], [0.07, 2.83, 0], [0, 0, 0.86]]}, {"site": "O1", "mean": -2.1, "tensor": [[-2.11, 0.21, -0.16], [0.05, -2.62, 0.29], [-0.2, 0.24, -1.58]]}, {"site": "O2", "mean": -2.37, "tensor": [[-2.63, -0.19, -0.57], [-0.14, -1.93, -0.37], [-0.67, -0.37, -2.57]]}, {"site": "O3", "mean": -2.44, "tensor": [[-3.1, 0.3, 0.94], [0.41, -1.54, -0.97], [0.88, -0.76, -2.67]]}]}, "structure": {"cell": {"a": 8.709, "c": 5.532}, "sites": [["Nd", "6c", 0.0841, 0.3589, 0], ["W", "2b", "1/3", "2/3", 0.4588], ["B", "2a", 0, 0, 0.3425], ["O", "6c", 0.046, 0.1755, 0.3505], ["O", "6c", 0.1389, 0.621, 0.2329], ["O", "6c", 0.2003, 0.7288, 0.6615]], "relaxed_in": "r²SCAN", "starting_structure": "a calculated one from the Materials Project"}, "ground_state": {"method": "r²SCAN", "program": "our DFT code", "energy_above_hull_meV_per_atom": 0, "magnetic_order_without_4f_moments": "none"}, "run_times": {"this_property": ["Our DFT code, HSE06 single point (28 atoms, 12 k-points): 1.7 min on 16 vCPUs (Intel Xeon).", "Our DFT code, HSE06 DFPT permittivity and Born charges with their ground state (28 atoms, 12 k-points): 4.3 min on 16 vCPUs (AMD EPYC).", "Together these used 96 vCPU-minutes."]}}